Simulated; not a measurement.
{"formula": "Pt7Sb", "space_group": "Fm-3m", "property": "plasma frequency and Fermi velocity", "method": {"name": "r²SCAN", "program": "The DFT code and BoltzTraP2 26.3.1", "known_error": "In our tests on 28 metals, its plasma frequencies missed the measured ones by 13% in the median and were mostly too high, most of all in the magnets Fe and FeSn, at 1.7 and 2.6 times the measured."}, "notes": ["BoltzTraP2 interpolated the bands from 897 irreducible k-points. The sums over the Fermi surface are at 300 K, without spin–orbit coupling. The plasma frequency is Drude's, unscreened. All electrons are taken to have one mean free path λ, which isn't calculated. Correlations that make electrons heavier are left out."], "structure": {"cell": {"a": 7.985}, "sites": [["Pt", "4a", 0, 0, 0], ["Pt", "24d", 0, 0.25, 0.25], ["Sb", "4b", 0.5, 0.5, 0.5]], "relaxed_in": "r²SCAN", "starting_structure": "a calculated one from the Materials Project"}, "values": {"plasma_frequency_eV": 3.71, "rms_fermi_velocity_1e5_m_per_s": 2.6, "resistivity_times_mean_free_path_1e-16_ohm_m2": 10.4}, "ground_state": {"method": "r²SCAN", "program": "dft", "energy_above_hull_meV_per_atom": 34, "magnetic_order": "none"}, "run_times": {"this_property": ["r²SCAN single point with band energies, 3 runs (8 atoms, 7×7×7 k-mesh): from 5 s (bands at 29 k-points) to 12 s (bands at 145 k-points) on 4 vCPUs (AMD EPYC), summing to 25 s.", "r²SCAN single point with band energies, 6 runs (8 atoms, 7×7×7 k-mesh): from 7 s (bands at 320 k-points) to 22 s (bands at 897 k-points) on 16 vCPUs (AMD EPYC), summing to 76 s.", "BoltzTraP2, band interpolation and Boltzmann transport, 5 runs (8 atoms, 14 bands): from 4 s (29 irreducible k-points) to 13 s (897 irreducible k-points) on 4 vCPUs (AMD EPYC), summing to 38 s.", "Together these used 24 vCPU-minutes."]}}